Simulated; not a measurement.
{"formula": "Mg6FeGa2", "space_group": "P-62m", "property": "relaxed structure and formation energy", "method": {"name": "r²SCAN", "program": "dft", "known_error": "On magnetic metals in our tests, it missed measured formation enthalpies by 0.08 eV per atom and volumes by 2% on average. Its competing phases and elements may have used any of our builds. Put on one zero, their energies agreed within 0.13 meV per atom in nine of ten, but about one magnetic run in fifty ended in another state."}, "notes": ["A learned potential took the relaxation's first steps, and DFT finished it. No distortion of lower symmetry was looked for, except any that an order of spins or orbitals brings, so the crystal may be unstable against one.", "The hull is built from a list of measured and predicted phases of these elements, in the same method. Most of those were relaxed by a learned potential and then loosely by DFT, which in a few left the potential's cell as it was.", "In our tests the cohesive energies of 22 transition metals missed by 0.4 eV per atom on average, and a compound carries its elements' errors in proportion.", "The states at the Fermi level are averaged over about 0.1 eV.", "A label such as Mg1 counts that element's sites, in the structure's order.", "The formation energy is relative to hcp Mg, ferromagnetic bcc Fe and α-Ga.", "Our list of phases has no other structure of this formula, so none was compared.", "r²SCAN puts the magnetic metals Cr, Fe and Co too low in energy beside many of their compounds, so one that has been made can seem unstable, most of all where that element is among its competing phases. In our tests, the formation energies of CoSb, Co₂P, Zr₂Co, HfCo₂, FeGe, FeSi and Cr₃Si lay about 0.1 to 0.2 eV per atom above measured ones, but those of Pt's alloys with Cr or Fe (CrPt₃, FePt, FePt₃ and Fe₃Pt) lay about as far below.", "r²SCAN can give a metal moments that are too large, or that the real one lacks, and can choose the wrong order."], "caution": "Some of these results are doubtful; see the notes after them.", "values": {"formation_energy_eV_per_atom": 0.0, "energy_above_hull_meV_per_atom": 111, "cohesive_energy_eV_per_atom": 2.29, "band_gap_eV": 0.0, "states_at_fermi_level_per_eV_per_atom": 0.39, "unenhanced_sommerfeld_coefficient_mJ_per_K2_per_mol_of_atoms": 0.91, "density_g_per_cm3": 3.32, "volume_Å3_per_atom": 18.96, "magnetic_order": "antiferromagnetic", "kind_of_order_is_decided_in_this_method": true, "net_moment_μB_per_formula_unit": 0.0, "dimensions_of_bonding": 3, "is_polar": false, "nearest_neighbours_Å": {"Mg–Fe": 2.75, "Mg–Ga": 2.87}, "neighbours": {"Mg1": "1 Fe at 2.93 Å, 4 Ga at 2.97 Å and 8 Mg (4 at 3.08, 2 at 3.10 and 2 at 3.17 Å)", "Mg2": "2 Fe at 2.75 Å, 2 Ga at 2.87 Å and 8 Mg (4 at 3.08, 2 at 3.10 and 2 at 3.17 Å) [anticuboctahedron]", "Fe": "9 Mg (6 at 2.75 and 3 at 2.93 Å) and 2 Fe at 3.10 Å", "Ga": "9 Mg (3 at 2.87 and 6 at 2.97 Å) and 2 Ga at 3.10 Å"}, "lowest_mixture_of_other_formulas": [{"formula": "Mg5Ga2", "space_group": "Ibam", "share_of_atoms": 0.7, "formation_energy_eV_per_atom": -0.142, "structure_is_from": "the Materials Project"}, {"formula": "Mg", "share_of_atoms": 0.167}, {"formula": "Fe5Ga", "space_group": "C2/m", "share_of_atoms": 0.133, "formation_energy_eV_per_atom": -0.09, "structure_is_by_analogy": true}], "energy_above_that_mixture_meV_per_atom": 111}, "structure": {"cell": {"a": 7.979, "c": 3.096}, "sites": [["Mg", "3f", 0.3677, 0, 0], ["Mg", "3g", 0.7145, 0, 0.5], ["Fe", "1a", 0, 0, 0], ["Ga", "2d", "1/3", "2/3", 0.5]], "relaxed_in": "r²SCAN", "before_relaxation": {"source": "a calculated one from the Alexandria database", "space_group": "P-62m", "cell": {"a": 8.035, "c": 3.052}, "sites": [["Mg", "3f", 0.3653, 0, 0], ["Mg", "3g", 0.7213, 0, 0.5], ["Fe", "1a", 0, 0, 0], ["Ga", "2d", "1/3", "2/3", 0.5]]}}, "notes_on_the_results": {"notes": ["In its magnetic order, a distortion shifts atoms by up to 0.02 Å, which is averaged out in the structure that is given."]}, "run_times": {"relaxation_and_ground_state": ["The learned potential PET-OMat, first guess at the structure, which DFT may not use (9 atoms): 9 s on 4 vCPUs (AMD EPYC).", "r²SCAN single point, 7 runs (9 atoms, spin-polarised): from 15 s (72 k-points) to 56 s (768 k-points, light settings) on 4 vCPUs (AMD EPYC), summing to 4.3 min.", "r²SCAN single point (9 atoms, 784 k-points, spin-polarised): 50 s on 16 vCPUs (Intel Xeon).", "r²SCAN relaxation (9 atoms, 325 k-points, spin-polarised, 5 steps): 64 s on 16 vCPUs (AMD EPYC).", "r²SCAN single point (9 atoms, 325 k-points, light settings): 7 s on 4 vCPUs (AMD EPYC).", "r²SCAN single point, 8 runs (spin-polarised): from 8 s (18 atoms, 175 k-points, light settings) to 2.0 min (36 atoms, 192 k-points, light settings) on 16 vCPUs, summing to 5.7 min.", "r²SCAN relaxation, 2 runs (18 atoms, spin-polarised, 5 steps): 33 s (108 k-points) and 1.9 min (270 k-points) on 16 vCPUs.", "r²SCAN single point with band energies (18 atoms, 270 k-points, bands at 144 k-points, spin-polarised): 60 s on 16 vCPUs (AMD EPYC).", "Together these used 3.3 vCPU-hours."]}}